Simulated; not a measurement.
{"formula": "LaPdCu2Ga2", "space_group": "Cmmm", "property": "relaxed structure and formation energy", "method": {"name": "r²SCAN", "program": "dft", "known_error": "On alloys and other crystals with few anions or none in our tests, it missed measured formation enthalpies by 0.05 eV per atom and volumes by 1.5% on average. Its competing phases and elements may have used any of our builds. Put on one zero, their energies agreed within 0.13 meV per atom in nine of ten, but about one magnetic run in fifty ended in another state."}, "notes": ["A learned potential took the relaxation's first steps, and DFT finished it. No distortion of lower symmetry was looked for, except any that an order of spins or orbitals brings, so the crystal may be unstable against one.", "The hull is built from a list of measured and predicted phases of these elements, in the same method. Most of those were relaxed by a learned potential and then loosely by DFT, which in a few left the potential's cell as it was.", "In our tests the cohesive energies of 22 transition metals missed by 0.4 eV per atom on average, and a compound carries its elements' errors in proportion.", "The states at the Fermi level are averaged over about 0.1 eV.", "The formation energy is relative to double hcp La, fcc Pd (ferromagnetic in r²SCAN, unlike the real metal; the moments lower that metal by about 10 meV per Pd atom), fcc Cu and α-Ga.", "Our list of phases has no other structure of this formula, so none was compared."], "values": {"formation_energy_eV_per_atom": -0.491, "energy_above_hull_meV_per_atom": 81, "cohesive_energy_eV_per_atom": 4.07, "band_gap_eV": 0.0, "states_at_fermi_level_per_eV_per_atom": 0.53, "unenhanced_sommerfeld_coefficient_mJ_per_K2_per_mol_of_atoms": 1.26, "density_g_per_cm3": 8.2, "volume_Å3_per_atom": 17.28, "magnetic_order": "none", "dimensions_of_bonding": 3, "is_polar": false, "nearest_neighbours_Å": {"Cu–Ga": 2.48, "Pd–Ga": 2.67, "La–Ga": 3.18}, "neighbours": {"La": "6 Ga (4 at 3.18 and 2 at 3.20 Å), 4 Pd at 3.29 Å, 8 Cu at 3.44 Å and 2 La at 3.95 Å", "Pd": "4 Ga at 2.67 Å, 4 Cu at 2.82 Å and 4 La at 3.29 Å [distorted icosahedron]", "Cu": "4 Ga at 2.48 Å, 2 Cu at 2.63 Å, 2 Pd at 2.82 Å and 4 La at 3.44 Å", "Ga": "4 Cu at 2.48 Å, 2 Pd at 2.67 Å, 2 Ga at 2.98 Å and 3 La (2 at 3.18 and 1 at 3.20 Å)"}, "shortest_distances_of_other_pairs_Å": {"Pd–Pd": 3.95}, "lowest_mixture_of_other_formulas": [{"formula": "La2Pd3Ga5", "space_group": "Ibam", "share_of_atoms": 0.545, "formation_energy_eV_per_atom": -0.854, "structure_is_from": "Alexandria"}, {"formula": "LaCu13", "space_group": "Fm-3c", "share_of_atoms": 0.359, "formation_energy_eV_per_atom": -0.077, "structure_is_from": "the Materials Project"}, {"formula": "LaGa2", "space_group": "P6/mmm", "share_of_atoms": 0.086, "formation_energy_eV_per_atom": -0.819, "structure_is_from": "the Materials Project"}, {"formula": "LaPdGa", "space_group": "Pnma", "share_of_atoms": 0.01, "formation_energy_eV_per_atom": -0.89, "structure_is_by_analogy": true}], "energy_above_that_mixture_meV_per_atom": 81}, "structure": {"cell": {"a": 5.258, "b": 9.979, "c": 3.952}, "sites": [["La", "2a", 0, 0, 0], ["Pd", "2c", 0.5, 0, 0.5], ["Cu", "4f", 0.25, 0.25, 0.5], ["Ga", "4i", 0, 0.3206, 0]], "relaxed_in": "r²SCAN", "before_relaxation": {"source": "a calculated one from the Open Quantum Materials Database", "space_group": "Cmmm", "cell": {"a": 5.323, "b": 9.837, "c": 4.012}, "sites": [["La", "2a", 0, 0, 0], ["Pd", "2c", 0.5, 0, 0.5], ["Cu", "4f", 0.25, 0.25, 0.5], ["Ga", "4i", 0, 0.3241, 0]]}}, "notes_on_the_results": {"notes": ["No lower state came from starting with parallel or opposed spins."]}, "run_times": {"relaxation_and_ground_state": ["The learned potential PET-MAD, first guess at the structure, which DFT may not use (6 atoms): 10 s on 4 vCPUs (AMD EPYC).", "r²SCAN single point, 10 runs: from 4 s (6 atoms, 384 k-points, light settings) to 20 s (12 atoms, 180 k-points, spin-polarised, light settings) on 4 vCPUs (AMD EPYC), summing to 1.8 min.", "r²SCAN single point, 2 runs (12 atoms, spin-polarised, light settings): 13 s (168 k-points) and 14 s (192 k-points) on 16 vCPUs (AMD EPYC).", "r²SCAN relaxation (6 atoms, 384 k-points, 6 steps): 12 s on 4 vCPUs (AMD EPYC).", "r²SCAN relaxation (6 atoms, 840 k-points, 5 steps): 12 s on 16 vCPUs (AMD EPYC).", "r²SCAN single point with band energies (6 atoms, 420 k-points, bands at 352 k-points): 8 s on 16 vCPUs (AMD EPYC).", "Together these used 21 vCPU-minutes."]}}